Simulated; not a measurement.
{"formula": "Hf2MoAl", "space_group": "Fm-3m", "property": "relaxed structure and formation energy", "method": {"name": "r²SCAN", "program": "dft", "known_error": "On alloys and other crystals with few anions or none in our tests, it missed measured formation enthalpies by 0.05 eV per atom and volumes by 1.5% on average. Its competing phases and elements may have used any of our builds. Put on one zero, their energies agreed within 0.13 meV per atom in nine of ten, but about one magnetic run in fifty ended in another state."}, "notes": ["A learned potential took the relaxation's first steps, and DFT finished it. No distortion of lower symmetry was looked for, except any that an order of spins or orbitals brings, so the crystal may be unstable against one.", "The values with spin–orbit coupling rest on a further run, with no atom moved. All the others leave it out.", "The hull is built from a list of measured and predicted phases of these elements, in the same method. Most of those were relaxed by a learned potential and then loosely by DFT, which in a few left the potential's cell as it was.", "In our tests the cohesive energies of 22 transition metals missed by 0.4 eV per atom on average, and a compound carries its elements' errors in proportion.", "The states at the Fermi level are averaged over about 0.1 eV.", "The formation energy is relative to hcp Hf, bcc Mo and fcc Al."], "caution": "Some of these results are doubtful; see the notes after them.", "structure": {"cell": {"a": 6.665}, "sites": [["Hf", "8c", 0.25, 0.25, 0.25], ["Mo", "4a", 0, 0, 0], ["Al", "4b", 0.5, 0.5, 0.5]], "relaxed_in": "r²SCAN", "before_relaxation": {"source": "a calculated one from the Alexandria database", "space_group": "Fm-3m", "cell": {"a": 6.683}, "sites": [["Hf", "8c", 0.25, 0.25, 0.25], ["Mo", "4a", 0, 0, 0], ["Al", "4b", 0.5, 0.5, 0.5]]}}, "values": {"formation_energy_eV_per_atom": -0.278, "energy_above_hull_meV_per_atom": 45, "cohesive_energy_eV_per_atom": 5.76, "band_gap_eV": 0.0, "states_at_fermi_level_per_eV_per_atom": 0.56, "unenhanced_sommerfeld_coefficient_mJ_per_K2_per_mol_of_atoms": 1.32, "density_g_per_cm3": 10.77, "volume_Å3_per_atom": 18.51, "magnetic_order": "none", "formation_energy_with_spin_orbit_eV_per_atom": -0.285, "band_gap_with_spin_orbit_eV": 0.0, "states_at_fermi_level_with_spin_orbit_per_eV_per_atom": 0.55, "dimensions_of_bonding": 3, "is_polar": false, "nearest_neighbours_Å": {"Hf–Al": 2.89, "Hf–Mo": 2.89}, "neighbours": {"Hf": "4 Al at 2.89 Å, 4 Mo at 2.89 Å and 6 Hf at 3.33 Å", "Mo": "8 Hf at 2.89 Å and 6 Al at 3.33 Å", "Al": "8 Hf at 2.89 Å and 6 Mo at 3.33 Å"}, "lowest_mixture_of_other_formulas": [{"formula": "Hf4Al3", "space_group": "P6/mmm", "share_of_atoms": 0.583, "formation_energy_eV_per_atom": -0.446, "structure_is_from": "the Materials Project"}, {"formula": "HfMo2", "space_group": "Fd-3m", "share_of_atoms": 0.375, "formation_energy_eV_per_atom": -0.166, "structure_is_from": "the Materials Project"}, {"formula": "Hf", "share_of_atoms": 0.042}], "energy_above_that_mixture_meV_per_atom": 44}, "notes_on_the_results": {"notes": ["The crystal lies 45 meV per atom above another structure of this formula, one from OQMD in space group P4/mmm. That structure has a formation energy of −0.323 eV per atom and 18.7 Å³ per atom, and is listed with 4 atoms in its primitive cell. On its own mesh of k-points, that structure's gap is zero in r²SCAN.", "The relaxed crystal is itself among the listed phases, one built by analogy with a form of Ti₂MoAl.", "No lower state came from starting with parallel or opposed spins."]}, "run_times": {"relaxation_and_ground_state": ["The learned potential PET-MAD, first guess at the structure, which DFT may not use (4 atoms): 9 s on 4 vCPUs (AMD EPYC).", "r²SCAN single point, 10 runs: from 5 s (4 atoms, 5×5×5 k-mesh, spin-polarised) to 19 s (8 atoms, 216 k-points, spin-polarised, light settings) on 4 vCPUs (Intel Xeon), summing to 97 s.", "r²SCAN relaxation, 2 runs (4 atoms): 8 s (8×8×8 k-mesh, 5 steps) and 18 s (14×14×14 k-mesh, 3 steps) on 4 vCPUs (Intel Xeon).", "r²SCAN single point with band energies (4 atoms, 9×9×9 k-mesh, bands at 108 k-points): 9 s on 4 vCPUs (Intel Xeon).", "r²SCAN single point with density of states (4 atoms, 12×12×12 k-mesh): 10 s on 4 vCPUs (Intel Xeon).", "r²SCAN+SOC single point with density of states (4 atoms, 12×12×12 k-mesh): 7 s on 16 vCPUs (AMD EPYC).", "Together these used 12 vCPU-minutes."]}}